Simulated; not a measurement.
{"formula": "La6Sb2Te3S", "space_group": "C2/m", "property": "Mössbauer parameters", "of": {"nucleus": "121Sb"}, "method": {"name": "r²SCAN+rVV10", "program": "dft", "known_error": "In our tests its isomer shifts missed 16 measured ones by 0.5 mm/s on average, and its quadrupole couplings missed 83 measured ones of various elements, three of them Sb's, by 10% in the median."}, "notes": ["The parameters are for atoms at rest. Velocities are for the γ ray of 37.13 keV. The coupling is eQVzz, for the ground level's tabulated quadrupole moment Q of −543 mb (Stone, IAEA, INDC(NDS)-0833, 2021).", "The isomer shift is against InSb, from the density at the nucleus by a straight line that is fitted to the measured shifts of 16 sites. In our tests that line put InSb itself at +0.47 mm/s, and not at zero. How well it ranks similar crystals hasn't been tested.", "Spin–orbit coupling is left out, which can move the gradients at and beside Sb and Te. In our tests it moved some heavy elements' by next to nothing, and Bi's in Bi₂Se₃ by over half."], "values": {"sites": {"Sb": {"isomer_shift_mm_per_s": 1.17, "quadrupole_coupling_mm_per_s": -0.69, "Vzz_1e21_V_per_m2": 1.57, "asymmetry": 0.46, "Vzz_axis": "at 71° to its shortest bond (to La)"}}}, "structure": {"cell": {"a": 19.781, "b": 4.503, "c": 9.08, "beta": 104}, "sites": [["La", "4i", 0.1531, 0, 0.5797], ["La", "4i", 0.1676, 0, 0.0791], ["La", "4i", 0.4995, 0, 0.7207], ["Sb", "4i", 0.3347, 0, 0.1683], ["Te", "2a", 0, 0, 0], ["Te", "4i", 0.3287, 0, 0.6638], ["S", "2c", 0, 0, 0.5]], "relaxed_in": "r²SCAN+rVV10", "starting_structure": "a calculated one from the Alexandria database"}, "ground_state": {"method": "r²SCAN+rVV10", "program": "dft", "energy_above_hull_meV_per_atom": 27, "magnetic_order": "none"}, "notes_on_the_results": {"notes": ["By Löwdin's projections, Sb's valence shell holds 1.51 s and 3.87 p electrons, of which the p orbital along the axis of Vzz holds 1.30 electrons, and the two across it 1.29 each on average. These counts move charge from anions to cations, so they compare only between sites with like neighbours, and to about 0.03 electron. In our tests an imbalance of under 0.2 electron followed the gradient poorly. In a few test crystals an s electron was worth about −19 mm/s of shift, and a p electron +1."]}, "run_times": {"this_property": ["r²SCAN+rVV10 single point with electric field gradients, 2 runs (12 atoms): 23 s (270 k-points) and 24 s (525 k-points) on 16 vCPUs (AMD EPYC).", "r²SCAN+rVV10 single point (12 atoms, 270 k-points): 30 s on 16 vCPUs (AMD EPYC).", "Together these used 21 vCPU-minutes."]}}